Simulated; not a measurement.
{"formula": "SrCu2O4", "space_group": "I4_1/a", "property": "point defect", "of": {"defect": "F on O's site"}, "method": {"name": "HSE06 supercell at one k-point, with the atoms held where r²SCAN left them after a search in PBEsol, and corrected for its size", "program": "VASP 6.6.1, with our DFT code for the band gap and the permittivities, and pydefect 0.10.1 for the correction"}, "notes": ["Charges from +1 to −1 were calculated, in a supercell of 70 atoms whose images lie 9.5 Å apart. There, at one mean-value k-point, away from Γ, VASP relaxed nine defect structures with PBEsol, and then, with r²SCAN, the best at each charge that the defect held. A relaxation stops, often at its first step in the second functional, once it is predicted to gain under 4 meV more in the first or 8 meV in the second, and that gain is counted. One that runs out of steps may have up to 50 meV left. The size correction (after Kumagai and Oba) uses a static permittivity of 9.6 to 14.7 by axis.", "Only the nearest neighbours are listed, so longer bonds may be left out.", "The remaining notes are on the crystal's structure and ground state.", "In our tests on oxides and fluorides of Cu or Ag that is beyond divalent, the gap in r²SCAN was typically 45 to 65% narrower than HSE06's, which may itself be too wide."], "caution": "Some of these results are doubtful; see the notes after them.", "structure": {"origin_choice": 2, "cell": {"a": 5.954, "c": 9.464}, "sites": [["Sr", "4a", 0, 0.25, 0.125], ["Cu", "8d", 0, 0, 0.5], ["O", "16f", 0.1426, 0.0103, 0.3283]], "relaxed_in": "r²SCAN", "starting_structure": "a calculated one, made by putting other elements into a structure from the Materials Project or the Crystallography Open Database and relaxing it with the learned potential PET-OMat"}, "values": {"host_band_gap_eV": 2.31, "stable_charges": [1, 0], "transition_levels": [{"charges": "+1/0", "above_valence_band_eV": 1.16, "below_conduction_band_eV": 1.15}]}, "ground_state": {"method": "r²SCAN", "program": "our DFT code", "energy_above_hull_meV_per_atom": 0, "magnetic_order": "none"}, "notes_on_the_results": {"notes": ["VASP then ran HSE06 on three of the defect's structures and on the perfect cell, with the atoms held. Those are the states that were stable in r²SCAN or might become so, and the hybrid hasn't tested any other charge. The valence-band top is the perfect cell's highest level, moved by r²SCAN's step from its k-point to the true top, and the gap of 2.3 eV is HSE06's by our DFT code.", "As the Fermi level rises through the gap, the defect's charge goes from +1 to 0. (+1/0) lies 1.16 eV above the valence-band top and 1.15 eV below the conduction-band bottom. No negative state was found to be stable in the gap.", "Counting from the valence-band top, the study from r²SCAN's energies, in the same gap, has (+1/0) at 1.55 eV.", "At a charge of +1, it has 2 Cu at 1.93 Å and 2 Sr at 2.57 to 2.65 Å, where O had 2 Cu at 1.83 Å and 2 Sr at 2.54 to 2.60 Å. At a charge of 0, with one unpaired electron and 62% of the atoms' spin on one Cu, it has 2 Cu at 1.91 to 2.00 Å and 2 Sr at 2.53 to 2.60 Å, where O had 2 Cu at 1.83 Å and 2 Sr at 2.54 to 2.60 Å.", "At a charge of 0, HSE06 leaves a force of 0.9 eV/Å, net of any in the perfect cell, on an atom, so that state might gain up to some tenths of an eV by relaxing.", "At a charge of −1 the extra electrons spread widely from each of the search's usual starting structures that settled in PBEsol, whose conduction band lies too low. So three distorted starting structures were relaxed again at a k-point where that band lies 0.07 eV higher. None gave a settled structure with those electrons localised in the gap. A DX centre isn't ruled out."], "on_the_method": {"known_error": "Twenty donors' levels were 0.13 eV from measured ones on average, but the eight deeper than 0.1 eV were 0.3 off and the worst 1.2."}}, "run_times": {"this_property": ["Our DFT code, r²SCAN single point (14 atoms, 4×4×4 k-mesh): 5 s on 4 vCPUs (Intel Xeon 6975P-C).", "Our DFT code, HSE06 single point with band energies (14 atoms, 5×5×5 k-mesh, bands at 1 k-point): 53 s on 16 vCPUs (Intel Xeon).", "Our DFT code, r²SCAN single point with band energies (14 atoms, 5×5×5 k-mesh, bands at 4 k-points): 5 s on 4 vCPUs (AMD EPYC).", "Our DFT code, r²SCAN DFPT Γ-point phonons, permittivity and Born charges with their ground state (14 atoms, 128 k-points, further k-points of its own for the field's response): 48 s on 16 vCPUs (Intel Xeon).", "pydefect, finite-size charge corrections, 16 runs: 1 to 3 s each on 4 vCPUs (AMD EPYC), summing to 36 s.", "Its runs, timed or not, include those on the perfect crystal, and the semilocal search for the defect's structures."]}}